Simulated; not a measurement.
{"formula": "K3Ce2YS6", "space_group": "C2/m", "property": "effective masses", "method": {"name": "r²SCAN+rVV10 without spin–orbit coupling or phonons, as the bare bands' conductivity masses, averaged over each edge's carriers at 300 K", "program": "The DFT code and BoltzTraP2 26.3.1", "known_error": "We have no test on magnets or on bands as narrow as its holes', whose masses depend strongly on the functional, and whose real carriers often hop as small polarons."}, "notes": ["A carrier's mass is the harmonic mean over directions.", "The distance to the next band is the least at one k-point, among the states within 0.1 eV of the edge.", "A density-of-states mass is that of one band with both spins which would hold as many carriers.", "The moments are held in their order, which a real crystal may have lost at 300 K. Another order, even of nearly the same energy, can halve or double a heavy mass.", "Values are capped at 50 mₑ. A heavier mass is only rough, and the interpolation's noise can make it far too light.", "Coordinates of k are in the reciprocal axes of the conventional cell.", "The remaining notes are on the crystal's structure and ground state.", "r²SCAN leaves the 4f electron of trivalent Ce at the Fermi level, which can make an insulator a metal. A partly filled 4f shell has several states in r²SCAN, and a calculation can end in one that is up to 0.1 eV per atom above the lowest.", "Beside the open 4f shell of trivalent Ce, Eu or Yb, the gap in r²SCAN+rVV10 usually opens at the 4f levels, and was 4 to 8 times too narrow in our tests on five oxides.", "r²SCAN+rVV10 can choose the wrong magnetic order, or give one to a crystal that really has none."], "caution": "Some of these results are doubtful; see the notes after them.", "values": {"electron_mass_mₑ": 1.3, "electron_masses_by_direction_mₑ": {"normal to the ab plane": 1.1, "along a": 1.5, "along b": 1.5}, "electron_density_of_states_mass_mₑ": 1.5, "effective_density_of_conduction_states_at_300_K_per_cm3": 4.5e+19, "conduction_bottom_at": "zone-boundary point k = (0, 1, 0)", "distance_to_the_next_conduction_band_of_its_spin_eV": 0.06, "distance_to_the_conduction_bottom_of_the_other_spin_eV": 0.12, "hole_mass_mₑ": "over 50", "hole_masses_by_direction_mₑ": {"along b": 34, "along a": 35, "normal to the ab plane": "over 50"}, "hole_density_of_states_mass_mₑ": 14, "effective_density_of_valence_states_at_300_K_per_cm3": 1.3e+21, "valence_top_at": "Γ", "distance_to_the_next_valence_band_of_its_spin_eV": 0.0, "distance_to_the_valence_top_of_the_other_spin_eV": 2.06}, "structure": {"cell": {"a": 7.197, "b": 12.466, "c": 7.647, "beta": 108.3}, "sites": [["K", "2a", 0, 0, 0], ["K", "4g", 0, 0.3322, 0], ["Ce", "4h", 0, 0.1666, 0.5], ["Y", "2d", 0, 0.5, 0.5], ["S", "4i", 0.2456, 0, 0.7081], ["S", "8j", 0.2313, 0.3381, 0.708]], "relaxed_in": "r²SCAN+rVV10", "starting_structure": "a calculated one from the Alexandria database"}, "ground_state": {"method": "r²SCAN+rVV10", "program": "dft", "energy_above_hull_meV_per_atom": 4, "magnetic_order": "ferromagnetic", "kind_of_order_is_decided_in_this_method": false}, "notes_on_the_results": {"notes": ["Holes, whose edge lies at Γ: 34.4 mₑ along b, 34.8 along a and 1300 normal to the ab plane, with a harmonic mean of 51. Their density-of-states mass, that of one band with both spins which would hold as many carriers as all their valleys do, is 13.9 mₑ. At the edge's own wavevector, the next band of its spin lies 0.10 eV lower. Among the states within 0.1 eV of the edge, that vertical distance falls to zero. The other spin's edge lies about 2.06 eV lower.", "HSE06 puts the valence top at zone-boundary point k = (0, 0, 0.5), so the holes' masses may differ from these.", "The gap of these bands, 0.76 eV, is well under HSE06's, 2.94, so their edges may be other states than the real ones, or have other shapes.", "The conduction band may be cerium's 4f, which r²SCAN misplaces.", "The remaining notes are on the crystal's structure and ground state.", "The magnetic order is undecided, since the lowest states are too close to rank with confidence.", "The gap depends on the order: in r²SCAN+rVV10 and on the same k-points, another state, with opposed spins and no net moment, has a gap that is 0.10 eV wider."]}, "run_times": {"this_property": ["r²SCAN+rVV10 single point with band energies, 6 runs (12 atoms, 120 k-points, spin-polarised): from 23 s (bands at 55 k-points) to 2.2 min (bands at 320 k-points) on 16 vCPUs, summing to 8.1 min.", "BoltzTraP2, band interpolation and Boltzmann transport (12 atoms, 14 bands, 531 irreducible k-points): 8 s on 4 vCPUs (AMD EPYC).", "Together these used 2.2 vCPU-hours."]}}